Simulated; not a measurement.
{"formula": "AlTe", "space_group": "P6_3/mmc", "property": "lattice thermal conductivity", "of": {"temperature_K": 600}, "method": {"name": "the phonons' Boltzmann equation with three-phonon, four-phonon and isotope scattering, and wave-like tunnelling between branches, on forces from r²SCAN+rVV10", "program": "The DFT code, phono3py 4.13 and FourPhonon 1.3, with our own scripts for the force constants", "known_error": "In our test of r²SCAN+rVV10 near 300 K on 14 crystals of layers or chains, and none of molecules, it was typically a factor of 1.4 from the measured value, and mostly too high."}, "notes": ["The conductivity is a mean over directions, for the perfect lattice as it is at 0 K, whether or not that survives to this temperature.", "The force constants were fitted to the forces in 78 randomly displaced supercells, with Born charges found by perturbation theory with r²SCAN.", "Across weak bonds the value is the least sure: in three layered crystals, other random supercells moved it by 11 to 24%, and the ratio of the best direction to the worst by up to 37%.", "The strongest bonds set the cubic forces' share, which says little of a loosely held atom.", "The carriers' medians are weighted by the heat that each mode carries, and that of the free path needn't be the product of the other two. These medians follow whichever modes still carry the heat, so more scattering can raise them.", "The carriers' speed along a direction is only its part that way, and the figures that name no direction are of the mean.", "Branches are counted from the lowest at each wavevector.", "The phonons' mesh has 1,445 wavevectors, and a listed mode's share of the heat is that of all its equivalent wavevectors together. The modes nearest Γ also stand for the longer waves that the mesh misses, so their shares, and those of the lowest frequencies, depend on the mesh. The four-phonon rates are sampled at random, so the lifetime and share of a mode that is scattered mostly that way can be far off.", "Tunnelling between branches is in the conductivity, and is left out of the shares of the heat and of the medians.", "The grains' walls are taken to scatter every phonon. The values by axis within one grain include tunnelling.", "Wavevectors q are in the reciprocal axes of the conventional cell.", "The values leave out spin–orbit coupling.", "The remaining notes are on the crystal's structure and ground state.", "Without spin–orbit coupling, a narrow gap in r²SCAN+rVV10 of a compound of Sb, Te, Hg or Tl can be too wide as well as too narrow."], "values": {"conductivity_W_per_m_K": 7.4, "conductivity_by_axis_W_per_m_K": {"a": 11, "b": 11, "c": 0.83}, "isotopically_pure_conductivity_W_per_m_K": 7.8, "conductivity_in_100_nm_grains_W_per_m_K": 4.5, "conductivity_by_axis_within_one_100_nm_grain_W_per_m_K": {"a": 6.5, "b": 6.5, "c": 0.5}, "frequency_below_which_heat_is_carried_in_100_nm_grains_cm-1": {"50%": 63, "90%": 90}, "percent_of_heat_by_the_lowest_three_branches_in_100_nm_grains": 27, "lattice_thermal_diffusivity_mm2_per_s": 5.7, "isochoric_heat_capacity_MJ_per_m3_K": 1.29, "heat_carriers": {"median_free_path_nm": 47, "median_speed_km_per_s": 2.0, "median_lifetime_ps": 22, "percent_of_heat_capacity_that_carries_half_the_heat": 3.6}, "heat_carriers_along_the_best_direction": {"median_speed_km_per_s": 1.7, "median_lifetime_ps": 22, "percent_of_heat_capacity_that_carries_half_the_heat": 2.4}, "heat_carriers_along_the_worst_direction": {"median_speed_km_per_s": 0.88, "median_lifetime_ps": 30, "percent_of_heat_capacity_that_carries_half_the_heat": 0.29}, "frequency_below_which_heat_is_carried_cm-1": {"50%": 53, "90%": 86}, "percent_of_heat_by_frequency_cm-1": {"0 to 20": 9, "20 to 30": 18, "30 to 40": 8, "40 to 50": 12, "50 to 60": 11, "60 to 70": 13, "70 to 80": 12, "80 to 90": 11, "90 to 100": 3, "over 100": 4}, "percent_of_heat_by_branch": {"1": 8, "2": 12, "3": 11, "4": 18, "5": 14, "6": 9, "7 to 24": 28}, "modes_that_carry_the_most_heat": [{"branch": 4, "at": "q = (1/17, 0, 0)", "equivalent_wavevectors": 6, "frequency_cm-1": 23, "speed_km_per_s": 4.1, "lifetime_ps": 170, "percent_of_heat": 5.4}, {"branch": 4, "at": "q = (1/17, 0, 1/5)", "equivalent_wavevectors": 12, "frequency_cm-1": 24, "speed_km_per_s": 3.9, "lifetime_ps": 83, "percent_of_heat": 4.0}, {"branch": 2, "at": "q = (1/17, 0, 0)", "equivalent_wavevectors": 6, "frequency_cm-1": 14, "speed_km_per_s": 2.4, "lifetime_ps": 270, "percent_of_heat": 3.0}, {"branch": 2, "at": "q = (1/17, 0, 1/5)", "equivalent_wavevectors": 12, "frequency_cm-1": 15, "speed_km_per_s": 2.3, "lifetime_ps": 120, "percent_of_heat": 2.0}, {"branch": 5, "at": "q = (1/17, 1/17, 1/5)", "equivalent_wavevectors": 12, "frequency_cm-1": 39, "speed_km_per_s": 3.5, "lifetime_ps": 46, "percent_of_heat": 1.4}, {"branch": 2, "at": "q = (1/17, 1/17, 1/5)", "equivalent_wavevectors": 12, "frequency_cm-1": 26, "speed_km_per_s": 2.6, "lifetime_ps": 74, "percent_of_heat": 1.2}, {"branch": 5, "at": "q = (1/17, 0, 2/5)", "equivalent_wavevectors": 12, "frequency_cm-1": 27, "speed_km_per_s": 3.4, "lifetime_ps": 33, "percent_of_heat": 1.0}, {"branch": 2, "at": "q = (1/17, 1/17, 0)", "equivalent_wavevectors": 6, "frequency_cm-1": 25, "speed_km_per_s": 2.6, "lifetime_ps": 100, "percent_of_heat": 0.9}], "heat_capacity_weighted_anharmonic_linewidth_percent_of_frequency": 1.4, "cubic_forces_at_classical_thermal_displacements_percent_of_harmonic": 25, "four_phonon_percent_of_heat_carrying_phonons_scattering": 26, "tunnelling_percent_of_conductivity": 1}, "structure": {"cell": {"a": 4.08, "c": 17.404}, "sites": [["Al", "4f", "1/3", "2/3", 0.1764], ["Te", "4f", "1/3", "2/3", 0.6035]], "relaxed_in": "r²SCAN+rVV10", "starting_structure": "a calculated one, made by putting other elements into a structure from the Materials Project or the Crystallography Open Database and relaxing it with the learned potential PET-OMat"}, "ground_state": {"method": "r²SCAN+rVV10", "program": "dft", "energy_above_hull_meV_per_atom": 2, "magnetic_order": "none"}, "notes_on_the_results": {"notes": ["The conductivity would be 67% higher without four-phonon scattering, and 10% lower in the relaxation-time approximation. The rise without four-phonon scattering is more than those collisions' share suggests, partly since it rests on modes with little other scattering, which are sampled coarsely.", "Our own correction for the longest sound waves, which phono3py's mesh samples poorly, gives 8% of the conductivity.", "By the fitted force constants, the lowest optical mode at Γ is 18 cm⁻¹, moving the atoms mostly perpendicular to c, with 83% of its kinetic energy on Te and 17% on Al; and the lowest mode of the waves that double the cell, at A, is 13 cm⁻¹, moving the atoms mostly perpendicular to c, with 83% of its kinetic energy on Te and 17% on Al. Under 40 cm⁻¹ the fit can be off by tens of cm⁻¹, and can hide a weak instability. A mode can be low because its atoms are heavy, so these shares needn't show which atom is held most loosely.", "A separate calculation of its harmonic spectrum, by frozen waves, found no imaginary mode at its own wavevectors."]}, "run_times": {"this_property": ["Drawing of randomly displaced supercells: 1 s on 4 vCPUs (Intel Xeon).", "r²SCAN+rVV10 single point, 64 runs: from 7 s (40 atoms, 4 k-points) to 24 s (40 atoms, 24 k-points) on 16 vCPUs, summing to 9.8 min.", "r²SCAN+rVV10 single point, 18 runs: from 15 s (32 atoms, 4 k-points) to 20 s (24 atoms, 9 k-points) on 4 vCPUs (AMD EPYC), summing to 5.1 min.", "r²SCAN DFPT permittivity and Born charges with their ground state (8 atoms, 98 k-points, 243-point k-mesh for the density and further k-points of its own for the field's response): 27 s on 16 vCPUs (AMD EPYC).", "phono3py and FourPhonon, phonon Boltzmann transport with three-phonon scattering and randomly sampled four-phonon processes, after a fit of force constants to given forces (8 atoms, 1,445 three-phonon q-points): 3.6 min on 16 vCPUs (AMD EPYC).", "Together these used 4.0 vCPU-hours."]}}